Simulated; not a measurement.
{"film": "amorphous In–Ga–Zn oxide (In:Ga:Zn = 4:1:1)", "defect": "one added H", "series": "Added H atoms in amorphous In–Ga–Zn oxide (In:Ga:Zn = 4:1:1), from site to site", "method": "Plane-wave PAW DFT in our DFT code, at the one k-point (¼, ¼, ¼) and at the film's own fixed lattice. r²SCAN found the structures, with the middle of a smooth cutoff at 330 eV in the searches and then at 540 eV. HSE06, DD-PBE0 and HISS are single points at those structures, at 510 eV. DD-PBE0 has 1/ε∞ = 0.257 of exact exchange, by the film's calculated ε∞, and HISS is a double range-separated hybrid. An even number of electrons was relaxed without spin, and then tested for a lower magnetic state in r²SCAN, but in the hybrids only at saddles with a narrow gap. \"HSE06, relaxed\" is no single point, but has each structure converged again in HSE06. At each charge DFT relaxed starting structures about the site, and for a full shell that stayed there a learned potential proposed more. The lowest form at the site was taken, which needn't be the lowest in the cell. Where hops were searched, it then settled, step by step, into any lower minimum that it reaches with its electrons kept, either over less than 0.2 eV or, if that minimum is no hop away, by a way no higher than its lowest hop. Values are for the settled form unless they say otherwise. H was searched throughout one sphere, of radius 3.5 Å about an O, so its forms lie at different places. At +1 it's a hydroxyl. At −1 it was searched as H⁻ on metal, and separately as a hydroxyl beside two electrons that metals trap within 4.2 Å of the H, and a level takes the lower of those in each method unless it says otherwise. That second search mostly began by drawing two metals together as the O between them made way. It had no learned potential, hops or settling, so how fast its form arises is unknown, and charge 0 wasn't started from it. A hop moves an O or H by over 1.5 Å to another site, or changes what an H is bonded to. It keeps any trapped electrons at every minimum and saddle on its way, and in r²SCAN has a barrier back of at least 0.15 eV. Its barrier is r²SCAN's highest saddle over the start, with no zero-point energy or correction for images. Where it has several, those within 0.1 eV of that one were tested too, and some lower ones, as where its prefactor is large. Its rate adds the waiting time over any of them that lengthens the wait by a quarter or more in some method. An untested one may still be the slowest. A rate is along that one way, and counts no time in any minimum but the start. A hop's end may fall further. A single hop may be undone, so these aren't the activation energies of diffusion. Climbing-image nudged elastic bands (NEBs) ran towards the likeliest neighbouring minima. A saddle was sought at each hump, and any that converged was relaxed down both sides, until saddles, or NEBs with no hump, joined the two ends, or a few rounds had run. The lowest hops found are given, with each sort of end in turn. Rates are from harmonic transition-state theory with quantum modes and no thermal expansion, times Skodje and Truhlar's tunnelling factor for a parabolic barrier. A prefactor is one saddle's rate divided by exp(−barrier/kT), so it includes the zero-point energy, which the barrier leaves out. Every method's rate has r²SCAN's prefactor, in which any other mode within 15 cm⁻¹ of zero counts as 15. The modes are the whole cell's, at the lower cutoff. Structures and charges are r²SCAN's. In, Ga and Zn count as bonded to O within 2.65, 2.35 and 2.5 Å, and to H within 2.45, 2.2 and 2.25. A bond to O is broken or made if it passes that by 0.15 Å on both sides. Coordinates are in Å from the O, the vacant site, the H or the middle of two H.", "film's_making": "The film is modelled by 7 cubic, periodic and stoichiometric cells of 174 atoms, with no surface and no hydrogen of their own. A learned potential cooled each from a melt, at 10 K/ps from 1,900 to 700 K, at no pressure. 1 more of this film's cells was dropped for beginning to crystallise. r²SCAN relaxed the cells to zero pressure, though a cube keeps a shear stress of about 1 GPa, and aged them: it put a vacancy (neutral, and +2) or a proton at each O, or a hydride beside each metal atom, relaxed, undid that and relaxed again, and kept any form that was over 0.04 eV lower with no O–O or metal–metal bond. A wider search can still find lower ones. A sputtered or ALD film isn't made so, and its structure may differ.", "known_errors": "At 34 sites r²SCAN's search was repeated with twice the effort and another seed. Of their 50 lowest barriers, 37 stayed within 0.05 eV. The rest moved by a median of 24%, and three several-fold, mostly as the defect began in another form. At the full cutoff and with opposite finite differences, 12 hops' r²SCAN prefactors moved by 0.08 of a decade (root mean square; 20%), but the harmonic approximation itself wasn't tested. Converged again in cells eight times as large, in r²SCAN at the lower cutoff, 61 barriers moved by 0.10 eV (root mean square; 12% of their mean), and most where the defect rearranges the film widely. Nine more had saddles whose filled level lay over r²SCAN's conduction edge or within 0.3 eV of it, and at least four of those ionised. Even with their electrons kept at the defect, the nine fell by 25% on average (17% in HSE06 at those structures), and two by over 75%. At the same structures, 31 r²SCAN barriers differed in VASP by 0.05 eV (root mean square; 6%). Against the RPA at the same structures, 36 barriers of defects with H were on average 12% lower in r²SCAN, and 7 to 8% in HSE06 and DD-PBE0, while HISS's scattered by 12%. For 24 of bare vacancies, the root mean square difference was 5% in HSE06 and DD-PBE0, 10% in r²SCAN and 14% in HISS. ", "lab_check": "We found no measurement of single hops in a film, or of H⁻'s, so only H⁺'s long-range diffusion was tested. For H⁺ in crystalline In₂O₃, HSE06's diffusivity at 450 °C was 6 times the measured one, within our bar of 30 times, but its activation energy was 44% (0.21 eV) too high, which misses our bar of 25%. In amorphous InGaZnO₄, HSE06's diffusivity (a geometric mean of eight cells) was off from four measured ones by a factor of 12 (from the logarithms' root mean square), within the bar of 30, being about 12 times too low at 100 °C and 19 times too high at 400. Its activation energy was 54% (0.44 eV) over the slope through those four, which misses the bar of 25%, and the other methods' were 46 to 68% over. The search was widened after the first comparison, in which HSE06 had a factor of 14 and 61%. The four are from one study, by way of a later paper's figure, of films rich in H whose ratio we took to be 1:1:1, and don't lie on one line: deuterium's slope up to 200 °C is 0.89 eV, and H's from 300 °C is 1.29. In crystalline ZnO, where we set no bar as measured slopes disagree, HSE06's diffusivity at 300 °C was about 85 times two measured ones, which traps may lower. Models of films' anneals and transistors' drift that were built on like calculations have missed their tests against measurements.", "cell": {"atoms": "In48 Ga12 Zn12 O102", "side_Å": 13.16, "film's_density_g/cm³": 6.37}, "site": "cell 1, site 126, an O that was chosen at random, apart from its cell's others", "charges": [{"charge": "+1", "start": {"hydrogen_is": "a hydroxyl", "hydrogen": [{"nearest_O_Å": 0.978, "next_O_Å": 1.87, "between_those_O_Å": 2.61, "nearest_O's_metals": "In at 2.12 Å (6 O), In at 2.12 Å (5 O), In at 2.38 Å (6 O)", "Bader_charge_e": 0.58}]}, "search": "18 relaxations at neighbouring places, 35 NEBs and 43 saddles", "hops": [{"hop": "the proton moves to another O", "saddles_on_the_way": 1, "H_moves_Å": [2.43], "film's_change": {"furthest_move": "O by 0.35 Å"}, "saddle": {"its_unstable_mode_moves_most": "H", "hydrogen": [{"nearest_O_Å": 1.206, "next_O_Å": 1.25, "between_those_O_Å": 2.42, "nearest_O's_metals": "In at 2.18 Å (5 O), In at 2.20 Å (6 O), In at 2.25 Å (6 O)", "Bader_charge_e": 0.6}], "atoms_within_3.5_Å_of_the_moving_H_xyz": "H 0.00 0.00 0.00; O -0.29 -0.35 1.12; O 0.66 0.37 -0.99; In 1.94 -0.03 0.91; O -1.99 1.20 -0.83; In -0.96 0.12 -2.27; In -2.20 0.69 1.22; O -0.83 -1.98 -1.78; O 1.63 2.18 0.93; O 2.04 -2.14 0.28; In 1.14 -2.50 -1.51; In 1.89 2.11 -1.43; Zn -0.05 3.01 1.06; In -0.77 -1.96 2.53; O 3.36 0.62 -0.56", "imaginary_wavenumber_cm⁻¹": 997}, "end": {"hydrogen_is": "a hydroxyl", "hydrogen": [{"nearest_O_Å": 0.977, "next_O_Å": 2.09, "between_those_O_Å": 3.06, "nearest_O's_metals": "In at 2.18 Å (6 O), In at 2.26 Å (5 O), In at 2.32 Å (6 O)", "Bader_charge_e": 0.59}]}, "end_over_the_start_eV": {"r²SCAN": -0.08, "HSE06": -0.09, "DD-PBE0": -0.09, "HISS": -0.11, "HSE06, relaxed": -0.09}, "barrier_eV": {"r²SCAN": 0.4, "HSE06": 0.41, "DD-PBE0": 0.42, "HISS": 0.46, "HSE06, relaxed": 0.42}, "barrier's_range_across_methods": {"eV": 0.06, "percent_of_their_mean": 14}, "zero-point_change_eV": -0.15, "rates": {"100 °C": {"prefactor_THz": 1400.0, "log10_of_the_rate_per_second": {"r²SCAN": 9.7, "HSE06": 9.6, "DD-PBE0": 9.5, "HISS": 8.9, "HSE06, relaxed": 9.5}, "range_in_decades": 0.8, "H's_rate_over_D's": 5.5}, "250 °C": {"prefactor_THz": 330.0, "log10_of_the_rate_per_second": {"r²SCAN": 10.6, "HSE06": 10.5, "DD-PBE0": 10.5, "HISS": 10.0, "HSE06, relaxed": 10.5}, "range_in_decades": 0.6, "H's_rate_over_D's": 3.2}, "400 °C": {"prefactor_THz": 160.0, "log10_of_the_rate_per_second": {"r²SCAN": 11.2, "HSE06": 11.1, "DD-PBE0": 11.1, "HISS": 10.7, "HSE06, relaxed": 11.0}, "range_in_decades": 0.5, "H's_rate_over_D's": 2.5}}}, {"hop": "the proton moves to another O", "saddles_on_the_way": 2, "at_the_highest": "H turns on its O", "H_moves_Å": [3.59], "film's_change": {"furthest_move": "O by 0.31 Å"}, "saddle": {"its_unstable_mode_moves_most": "H", "hydrogen": [{"nearest_O_Å": 0.959, "next_O_Å": 2.33, "between_those_O_Å": 3.01, "nearest_O's_metals": "In at 2.04 Å (5 O), In at 2.09 Å (6 O)", "Bader_charge_e": 0.54}], "atoms_within_3.5_Å_of_the_moving_H_xyz": "H 0.00 0.00 0.00; O -0.07 0.77 -0.57; In 1.09 0.17 1.93; O -0.96 -0.27 2.11; In -1.85 0.31 -1.46; O -1.50 -1.75 -0.94; O 1.24 -1.92 1.09; In 0.43 -2.47 -0.71; O 2.52 0.78 0.41; In 1.21 2.42 -0.54; O 1.53 -1.24 -1.94; O 0.82 2.36 1.78; O -2.75 1.39 0.05", "imaginary_wavenumber_cm⁻¹": 606}, "end": {"hydrogen_is": "a hydroxyl", "hydrogen": [{"nearest_O_Å": 0.99, "next_O_Å": 1.91, "between_those_O_Å": 2.88, "nearest_O's_metals": "Ga at 1.89 Å (4 O), Zn at 2.22 Å (4 O), In at 2.38 Å (6 O)", "Bader_charge_e": 0.61}]}, "end_over_the_start_eV": {"r²SCAN": 0.26, "HSE06": 0.24, "DD-PBE0": 0.24, "HISS": 0.26, "HSE06, relaxed": 0.24}, "barrier_eV": {"r²SCAN": 0.62, "HSE06": 0.58, "DD-PBE0": 0.57, "HISS": 0.51, "HSE06, relaxed": 0.58}, "barrier's_range_across_methods": {"eV": 0.11, "percent_of_their_mean": 19}, "zero-point_change_eV": -0.02, "other_saddles_that_slow_it": [{"over_r²SCAN's_highest_eV": {"r²SCAN": -0.09, "HSE06": 0.0, "DD-PBE0": 0.02, "HISS": 0.19}, "imaginary_wavenumber_cm⁻¹": 1078, "zero-point_change_eV": -0.15, "prefactor_THz": {"100 °C": 2000.0, "250 °C": 450.0, "400 °C": 210.0}}], "rates": {"100 °C": {"prefactor_THz": 17.0, "log10_of_the_rate_per_second": {"r²SCAN": 4.8, "HSE06": 5.5, "DD-PBE0": 5.5, "HISS": 5.6, "HSE06, relaxed": 5.4}, "range_in_decades": 0.8, "H's_rate_over_D's": 1.6}, "250 °C": {"prefactor_THz": 17.0, "log10_of_the_rate_per_second": {"r²SCAN": 7.2, "HSE06": 7.7, "DD-PBE0": 7.7, "HISS": 7.7, "HSE06, relaxed": 7.6}, "range_in_decades": 0.5, "H's_rate_over_D's": 1.5}, "400 °C": {"prefactor_THz": 17.0, "log10_of_the_rate_per_second": {"r²SCAN": 8.5, "HSE06": 8.9, "DD-PBE0": 8.9, "HISS": 8.9, "HSE06, relaxed": 8.8}, "range_in_decades": 0.3, "H's_rate_over_D's": 1.4}}, "notes": ["Its rates, and H's over D's (in r²SCAN), count the other saddle given too, while the barrier and the prefactor beside them are those of r²SCAN's highest alone. A height over it is from single points at both saddles, as the search left them, with spin tested only at a narrow gap. Relaxed HSE06 takes HSE06's."]}, {"hop": "the proton moves to another O", "saddles_on_the_way": 2, "at_the_highest": "H turns on its O", "H_moves_Å": [2.81], "film's_change": {"furthest_move": "In by 0.93 Å", "move_over_0.5_Å": "1 In", "bonds_broken": "1 In–O", "bonds_made": "1 In–O"}, "saddle": {"its_unstable_mode_moves_most": "H", "hydrogen": [{"nearest_O_Å": 0.975, "next_O_Å": 2.01, "between_those_O_Å": 2.72, "nearest_O's_metals": "In at 2.06 Å (6 O), In at 2.06 Å (5 O)", "Bader_charge_e": 0.58}], "atoms_within_3.5_Å_of_the_moving_H_xyz": "H 0.00 0.00 0.00; O 0.31 -0.58 0.72; O -0.40 -0.47 -1.91; O 0.67 2.08 0.01; In -1.12 -1.93 0.10; In 2.04 0.54 0.78; Zn -0.94 1.38 -1.90; O -2.21 1.46 -0.29; O 2.47 0.08 -1.27; O -2.23 -0.85 1.42; Ga -1.00 2.59 0.59; Zn 1.33 -0.20 -2.86; Zn -0.11 1.15 3.20", "imaginary_wavenumber_cm⁻¹": 302}, "end": {"hydrogen_is": "a hydroxyl", "hydrogen": [{"nearest_O_Å": 0.98, "next_O_Å": 2.07, "between_those_O_Å": 3.04, "nearest_O's_metals": "Zn at 2.00 Å (5 O), Zn at 2.03 Å (4 O), In at 2.19 Å (5 O)", "Bader_charge_e": 0.6}]}, "end_over_the_start_eV": {"r²SCAN": 0.53, "HSE06": 0.52, "DD-PBE0": 0.52, "HISS": 0.52, "HSE06, relaxed": 0.51}, "barrier_eV": {"r²SCAN": 0.89, "HSE06": 0.83, "DD-PBE0": 0.84, "HISS": 0.8, "HSE06, relaxed": 0.82}, "barrier's_range_across_methods": {"eV": 0.08, "percent_of_their_mean": 10}, "zero-point_change_eV": -0.01, "rates": {"100 °C": {"prefactor_THz": 64.0, "log10_of_the_rate_per_second": {"r²SCAN": 1.8, "HSE06": 2.5, "DD-PBE0": 2.5, "HISS": 3.0, "HSE06, relaxed": 2.7}, "range_in_decades": 1.1, "H's_rate_over_D's": 1.4}, "250 °C": {"prefactor_THz": 68.0, "log10_of_the_rate_per_second": {"r²SCAN": 5.3, "HSE06": 5.8, "DD-PBE0": 5.8, "HISS": 6.1, "HSE06, relaxed": 5.9}, "range_in_decades": 0.8, "H's_rate_over_D's": 1.3}, "400 °C": {"prefactor_THz": 70.0, "log10_of_the_rate_per_second": {"r²SCAN": 7.2, "HSE06": 7.6, "DD-PBE0": 7.6, "HISS": 7.8, "HSE06, relaxed": 7.7}, "range_in_decades": 0.6, "H's_rate_over_D's": 1.3}}}]}, {"charge": "−1", "start": {"hydrogen_is": "H on metal", "hydrogen": [{"nearest_O_Å": 2.397, "its_metals": "Zn at 1.65 Å (3 O), Ga at 1.74 Å (4 O)", "Bader_charge_e": -0.48}]}, "search": "22 relaxations at neighbouring places, 13 NEBs and 18 saddles", "ionising": "It can give electrons to the conduction band, as it becomes a hydroxyl. In r²SCAN the lowest such way found has its top 1.37 eV over the start. That is only an upper bound, and has no rate, since the band lies well over its true edge at this k-point.", "hops": [{"hop": "H moves among the metals", "saddles_on_the_way": 1, "H_moves_Å": [3.96], "film's_change": {"furthest_move": "Zn by 0.83 Å", "move_over_0.5_Å": "1 Zn and 1 O", "bonds_broken": "1 In–O", "bonds_made": "1 Ga–O and 1 Zn–O"}, "saddle": {"its_unstable_mode_moves_most": "H", "hydrogen": [{"nearest_O_Å": 2.182, "its_metals": "Zn at 1.70 Å (4 O), In at 2.03 Å (5 O)", "Bader_charge_e": -0.44}], "atoms_within_3.5_Å_of_the_moving_H_xyz": "H 0.00 0.00 0.00; Zn -1.53 0.07 0.74; In 0.71 1.66 -0.92; O -0.58 -2.10 0.11; O -1.11 1.99 0.08; O 1.36 -0.13 -2.01; In 0.02 -1.67 -1.81; O 2.32 1.19 0.50; Zn 1.18 -2.42 0.93; Ga 1.86 1.09 2.27; O -1.75 -0.41 2.64; O 2.80 -1.59 0.49; O -3.18 -0.68 -0.02; O 0.30 1.87 2.80; Ga 3.37 -0.11 -0.47; Zn -2.24 2.17 -1.47", "imaginary_wavenumber_cm⁻¹": 222}, "end": {"hydrogen_is": "H on metal", "hydrogen": [{"nearest_O_Å": 2.581, "its_metals": "In at 1.83 Å (4 O), Zn at 2.12 Å (4 O)", "Bader_charge_e": -0.45}]}, "end_over_the_start_eV": {"r²SCAN": 0.0, "HSE06": 0.06, "DD-PBE0": 0.06, "HISS": 0.17, "HSE06, relaxed": 0.06}, "barrier_eV": {"r²SCAN": 1.23, "HSE06": 1.26, "DD-PBE0": 1.27, "HISS": 1.35, "HSE06, relaxed": 1.22}, "barrier's_range_across_methods": {"eV": 0.13, "percent_of_their_mean": 10}, "zero-point_change_eV": -0.04, "rates": {"100 °C": {"prefactor_THz": 22.0, "log10_of_the_rate_per_second": {"r²SCAN": -3.3, "HSE06": -3.7, "DD-PBE0": -3.8, "HISS": -4.9, "HSE06, relaxed": -3.2}, "range_in_decades": 1.7, "H's_rate_over_D's": 1.6}, "250 °C": {"prefactor_THz": 18.0, "log10_of_the_rate_per_second": {"r²SCAN": 1.4, "HSE06": 1.1, "DD-PBE0": 1.0, "HISS": 0.2, "HSE06, relaxed": 1.5}, "range_in_decades": 1.2, "H's_rate_over_D's": 1.4}, "400 °C": {"prefactor_THz": 16.0, "log10_of_the_rate_per_second": {"r²SCAN": 4.0, "HSE06": 3.7, "DD-PBE0": 3.7, "HISS": 3.1, "HSE06, relaxed": 4.1}, "range_in_decades": 1.0, "H's_rate_over_D's": 1.3}}}, {"hop": "H moves among the metals", "saddles_on_the_way": 2, "H_moves_Å": [2.36], "film's_change": {"furthest_move": "O by 1.39 Å", "move_over_0.5_Å": "7 O and 1 Zn", "bonds_broken": "3 In–O and 2 Ga–O", "bonds_made": "5 In–O and 1 Zn–O"}, "saddle": {"its_unstable_mode_moves_most": "H", "hydrogen": [{"nearest_O_Å": 2.228, "its_metals": "Zn at 1.63 Å (4 O), Ga at 1.94 Å (4 O)", "Bader_charge_e": -0.45}], "atoms_within_3.5_Å_of_the_moving_H_xyz": "H 0.00 0.00 0.00; Zn -0.28 -1.21 -1.06; Ga 0.30 1.90 0.29; O 1.35 0.93 1.51; In 2.36 -0.61 0.44; O 0.57 1.90 -1.52; O -1.54 -2.12 0.41; O 1.15 -0.87 -2.40; O -2.07 -0.81 -1.92; O 1.57 -2.11 1.61; O -1.24 2.75 0.80; Ga 1.80 0.83 -2.44; Zn -2.31 1.63 1.92; Ga -3.04 -1.27 1.05; Ga 0.79 0.86 3.29", "imaginary_wavenumber_cm⁻¹": 276}, "end": {"hydrogen_is": "H on metal", "hydrogen": [{"nearest_O_Å": 2.317, "its_metals": "Zn at 1.60 Å (4 O), In at 1.76 Å (4 O)", "Bader_charge_e": -0.41}]}, "end_over_the_start_eV": {"r²SCAN": 0.84, "HSE06": 0.8, "DD-PBE0": 0.79, "HISS": 0.72, "HSE06, relaxed": 0.82}, "barrier_eV": {"r²SCAN": 1.32, "HSE06": 1.36, "DD-PBE0": 1.36, "HISS": 1.34, "HSE06, relaxed": 1.38}, "barrier's_range_across_methods": {"eV": 0.06, "percent_of_their_mean": 4}, "zero-point_change_eV": -0.03, "rates": {"100 °C": {"prefactor_THz": 21.0, "log10_of_the_rate_per_second": {"r²SCAN": -4.6, "HSE06": -5.1, "DD-PBE0": -5.0, "HISS": -4.8, "HSE06, relaxed": -5.3}, "range_in_decades": 0.8, "H's_rate_over_D's": 1.6}, "250 °C": {"prefactor_THz": 19.0, "log10_of_the_rate_per_second": {"r²SCAN": 0.5, "HSE06": 0.1, "DD-PBE0": 0.2, "HISS": 0.3, "HSE06, relaxed": 0.0}, "range_in_decades": 0.5, "H's_rate_over_D's": 1.4}, "400 °C": {"prefactor_THz": 18.0, "log10_of_the_rate_per_second": {"r²SCAN": 3.3, "HSE06": 3.0, "DD-PBE0": 3.1, "HISS": 3.2, "HSE06, relaxed": 2.9}, "range_in_decades": 0.4, "H's_rate_over_D's": 1.3}}}]}], "note_on_the_runs": "A run of rough relaxations has up to four, with the time of all and the steps of the longest.", "run_times": ["rough r²SCAN relaxations of a search, in our DFT code, 11 runs (175 atoms): 160 to 618 s each on 8 vCPUs (AMD EPYC).", "rough r²SCAN bands, with their saddles and descents, in our DFT code, 48 runs (175 atoms): 122 to 2,156 s each on 8 vCPUs (AMD EPYC).", "r²SCAN saddle search and single point, in our DFT code, 6 runs (175 atoms): 250 to 648 s each on 8 vCPUs (AMD EPYC).", "single points in HSE06, DD-PBE0, HISS, with the search for lower states, in our DFT code, 10 runs (175 atoms): 41 to 66 s each on one H200.", "HSE06 saddle search and single point, in our DFT code, 5 runs (175 atoms): 30 to 60 s each on one H200.", "r²SCAN relaxation and single point, in our DFT code, 5 runs (175 atoms): 189 to 310 s each on 8 vCPUs (AMD EPYC, Intel Xeon).", "HSE06 relaxation and single point, in our DFT code, 5 runs (175 atoms): 25 to 35 s each on one H200.", "the whole cell's rough r²SCAN force constants, by finite differences, in our DFT code, 7 runs (175 atoms): 204 to 240 s each on one H200.", "the whole cell's rough r²SCAN force constants, by finite differences, in our DFT code (175 atoms): 214 s on one H100.", "single points in r²SCAN, HSE06, DD-PBE0, HISS, with the search for lower states, in our DFT code, 2 runs (175 atoms): 47 to 51 s each on one H100."]}